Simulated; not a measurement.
{"formula": "KAuF4", "space_group": "I4/mcm", "property": "Seebeck coefficient against doping and temperature", "of": {"carriers": "holes"}, "method": {"name": "Boltzmann equation at a constant relaxation time, on HSE06's bands with spin–orbit coupling, as our own script fitted them to its levels and r²SCAN's", "program": "The DFT code and BoltzTraP2 26.3.1", "known_error": "In our only tests with gaps over 1 eV in r²SCAN, on three oxides and TiCoSb, whose gaps reach 2.2 eV, it fell short of all 14 measured coefficients, typically by a third."}, "notes": ["BoltzTraP2 interpolated the bands from 55 k-points that symmetry leaves distinct, and misses further points near the edges by about 1 meV.", "Each mass is that of one parabolic band with as many holes and the same conductivity or Seebeck coefficient.", "The values without an axis are for grains of all orientations side by side.", "While one sign of carrier conducts, the coefficient depends on how the relaxation time changes with energy, and not on its length. The second set of values has scattering in proportion to the density of states, which in doped crystals missed measurements by more, nearly always falling short, and sometimes had the wrong sign.", "Doping only moves the Fermi level in the static crystal's bands, which is crude at 10²¹ per cm³. Phonon drag and polarons are left out, and whether the crystal can be so doped or so heated isn't calculated.", "The remaining notes are on the crystal's structure and ground state.", "In our tests on compounds of Rh, Ir, Pd, Pt or Au with oxygen or a halogen, the gap in r²SCAN was typically 30 to 50% narrower than HSE06's, which may itself be too wide.", "With spin–orbit coupling a gap in r²SCAN is usually too narrow, so it needn't be nearer the real one than the gap without."], "caution": "Some of these results are doubtful; see the notes after them.", "structure": {"cell": {"a": 5.983, "c": 11.408}, "sites": [["K", "4a", 0, 0, 0.25], ["Au", "4d", 0, 0.5, 0], ["F", "16l", 0.1631, 0.6631, 0.1187]], "relaxed_in": "r²SCAN", "starting_structure": "a measured one from the Crystallography Open Database"}, "values": {"net_doping_per_cm3": [1e+18, 1e+19, 1e+20, 1e+21], "seebeck_coefficient_microvolt_per_K": {"300 K": [816, 617, 419, 224], "600 K": [849, 650, 452, 251], "900 K": [855, 657, 458, 256]}, "seebeck_coefficient_with_scattering_by_density_of_states_microvolt_per_K": {"300 K": [758, 559, 364, 192], "600 K": [836, 638, 440, 242], "900 K": [850, 651, 453, 252]}, "seebeck_coefficient_by_axis_microvolt_per_K": {"a": {"300 K": [826, 628, 430, 234], "600 K": [854, 655, 457, 255], "900 K": [858, 660, 461, 259]}, "c": {"300 K": [761, 563, 365, 167], "600 K": [806, 607, 409, 208], "900 K": [824, 626, 427, 226]}}, "conductivity_over_relaxation_time_1e18_per_ohm_m_s": {"300 K": [0.0038, 0.038, 0.38, 3.6], "600 K": [0.0028, 0.028, 0.28, 2.7], "900 K": [0.0021, 0.021, 0.21, 2.1]}, "conductivity_over_relaxation_time_by_axis_1e18_per_ohm_m_s": {"a": {"300 K": [0.0048, 0.048, 0.48, 4.6], "600 K": [0.0038, 0.038, 0.37, 3.6], "900 K": [0.0029, 0.029, 0.29, 2.8]}, "c": {"300 K": [0.0018, 0.018, 0.18, 1.5], "600 K": [0.0009, 0.009, 0.089, 0.81], "900 K": [0.00058, 0.0058, 0.057, 0.53]}}, "fermi_level_below_the_valence_band_top_eV": {"300 K": [-0.18, -0.12, -0.06, 0.0], "600 K": [-0.42, -0.3, -0.18, -0.06], "900 K": [-0.67, -0.49, -0.31, -0.12]}, "conductivity_mass_in_electron_masses": {"300 K": [7.4, 7.4, 7.4, 7.8], "600 K": [10, 10, 10, 10], "900 K": [13, 13, 13, 14]}, "seebeck_mass_in_electron_masses": {"300 K": [12, 12, 12, 12], "600 K": [7.8, 7.8, 7.8, 7.4], "900 K": [5.5, 5.5, 5.5, 5.1]}, "highest_power_factor_over_relaxation_time_1e10_W_per_m_K2_s": {"300 K": 18, "600 K": 17, "900 K": 14}, "doping_at_that_power_factor_per_cm3": {"300 K": 1e+21, "600 K": 1e+21, "900 K": 1e+21}, "seebeck_coefficient_at_that_power_factor_microvolt_per_K": {"300 K": 224, "600 K": 251, "900 K": 256}, "gap_of_these_bands_eV": 4.52}, "ground_state": {"method": "r²SCAN", "program": "dft", "energy_above_hull_meV_per_atom": 0, "magnetic_order": "none"}, "notes_on_the_results": {"notes": ["The holes are so heavy that they may hop rather than move in bands, which the calculation assumes.", "The bands are r²SCAN's, corrected by a fit to HSE06's own levels at 41 k-points. Near the edges the fit misses a point that is left out of it by about 3 meV, on average.", "The bands have a gap of 4.52 eV, against a gap of 2.83 eV in r²SCAN with spin–orbit coupling.", "Within 0.3 eV of their top, the valence bands have maxima at the zone-boundary point k = (0, 0, 1) (one valley), at the zone-boundary point k = (0.5, 0.5, 0) (2 valleys, 0.01 eV lower) and at Γ (one valley, 0.02 eV lower). Here k is in the reciprocal axes of the conventional cell. Valleys with a barrier of under 15 meV between them count as one.", "The highest power factor is sought among the dopings of 10¹⁷ to 10²¹ per cm³ that give the coefficient the carriers' own sign, and leave the Fermi level within 0.5 eV of the gap. At 300, 600 and 900 K it is still rising at one of those limits."]}, "run_times": {"this_property": ["r²SCAN+SOC single point with band energies, 4 runs (12 atoms, 75 k-points): from 6 s (bands at 5 k-points) to 19 s (bands at 47 k-points) on 16 vCPUs (AMD EPYC), summing to 46 s.", "Gaussian-process model of a hybrid's correction to the bands, 3 runs: 1 s each on 4 vCPUs (Intel Xeon), summing to 3 s.", "HSE06+SOC single point with band energies, 2 runs (12 atoms, 16 k-points, light settings): 64 s (bands at 16 k-points) and 83 s (bands at 20 k-points) on 16 vCPUs (AMD EPYC).", "BoltzTraP2, band interpolation and Boltzmann transport (12 atoms, 8 bands, 55 irreducible k-points): 5 s on 4 vCPUs (Intel Xeon).", "BoltzTraP2, band interpolation and search for valleys (12 atoms, 8 bands, 55 irreducible k-points): 2 s on 4 vCPUs (Intel Xeon).", "Together these used 52 vCPU-minutes."]}}